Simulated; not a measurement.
{"formula": "RbSrVBr6", "space_group": "P-31c", "property": "electric field gradients and quadrupole couplings", "method": {"name": "r²SCAN+U+rVV10 (U = 1 eV on V)", "program": "dft", "known_error": "In our tests on 74 crystals, none a known magnet or with a U, 83 quadrupole couplings lay typically 10% from the measured ones, but small ones can be far off, and in four salts with nearly degenerate d orbitals Fe's Mössbauer splittings were mostly 1.6 to 3 times too large."}, "notes": ["The gradients are for atoms at rest. Vzz is the tensor's principal value of largest size. A coupling is the size of eQVzz/h, for the isotope's tabulated quadrupole moment Q (Stone, IAEA, INDC(NDS)-0833, 2021).", "The gradients are those of the magnetic state, whose order, uneven filling of the orbitals or slight distortion can give a site a gradient or an asymmetry that the structure's symmetry forbids. Where it makes a site's atoms differ, the largest is given. An NQR line leaves out the hyperfine field of that order, which would split it.", "The remaining notes are on the crystal's structure and ground state.", "In our tests on five chlorides and bromides, the gap in r²SCAN with a U was up to 1.5 eV too narrow.", "r²SCAN+U+rVV10 can choose the wrong magnetic order, or give one to a crystal that really has none."], "caution": "The crystal's structure or ground state is in some doubt; see the notes after the results.", "structure": {"cell": {"a": 7.415, "c": 13.626}, "sites": [["Rb", "2b", 0, 0, 0], ["Sr", "2c", "1/3", "2/3", 0.25], ["V", "2d", "2/3", "1/3", 0.25], ["Br", "12i", 0.0477, 0.392, 0.6397]], "relaxed_in": "r²SCAN+U+rVV10 (U = 1 eV on V)", "starting_structure": "a calculated one from the Alexandria database"}, "values": {"sites": {"Rb": {"Vzz_1e21_V_per_m2": -0.58, "asymmetry": 0.0, "isotope": "87Rb", "quadrupole_coupling_size_MHz": 1.88, "highest_NQR_line_MHz": 0.938}, "Sr": {"Vzz_1e21_V_per_m2": 3.34, "asymmetry": 0.0, "isotope": "87Sr", "quadrupole_coupling_size_MHz": 24.6, "highest_NQR_line_MHz": 4.1}, "V": {"Vzz_1e21_V_per_m2": 7.06, "asymmetry": 0.0, "isotope": "51V", "quadrupole_coupling_size_MHz": 8.88, "highest_NQR_line_MHz": 1.9}, "Br": {"Vzz_1e21_V_per_m2": 19.4, "asymmetry": 0.39, "Vzz_axis": "towards a neighbouring V", "isotope": "79Br", "quadrupole_coupling_size_MHz": 145, "highest_NQR_line_MHz": 74.2}}}, "ground_state": {"method": "r²SCAN+U+rVV10", "program": "dft", "energy_above_hull_meV_per_atom": 72, "magnetic_order": "ferromagnetic", "kind_of_order_is_decided_in_this_method": false}, "notes_on_the_results": {"notes": ["By Löwdin's projections, Br's p orbital along the axis of Vzz holds 1.72 electrons, and the two across it 1.88 each on average. These counts move charge from anions to cations, so they compare only between sites with like neighbours, and to about 0.03 electron. In our tests an imbalance of under 0.2 electron followed the gradient poorly.", "The remaining notes are on the crystal's structure and ground state.", "The magnetic order is undecided, since the lowest states are too close to rank with confidence. The spins lie 7.4 Å or more apart and hardly couple, so they would be paramagnetic at all but the lowest temperatures.", "The electrons with a U may settle in several states, and this is the lowest that a search found in this cell."]}, "run_times": {"this_property": ["r²SCAN+U+rVV10 single point with electric field gradients (18 atoms, 75 k-points, spin-polarised): 47 s on 16 vCPUs (Intel Xeon).", "r²SCAN+U+rVV10 single point (18 atoms, 75 k-points, spin-polarised): 34 s on 16 vCPUs (Intel Xeon).", "Together these used 22 vCPU-minutes."]}}